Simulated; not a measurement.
{"formula": "ZnCoF4", "space_group": "P2_1/c", "property": "band gap", "method": {"name": "HSE06, without phonons or spin–orbit coupling", "program": "dft", "known_error": "In our tests on 44 magnetic insulators of 3d metals, HSE06 missed the measured gap, mostly an edge of absorption, by 0.7 eV on average, and was usually too wide."}, "notes": ["Whether the gap is direct is judged in the zone of the magnetic cell, which is twice as large as the crystal's primitive cell and folds its bands.", "Excitations within a partly filled d shell can absorb light far below this gap.", "The remaining notes are on the crystal's structure and ground state.", "r²SCAN+U can choose the wrong magnetic order, or give one to a crystal that really has none."], "values": {"band_gap_eV": 4.72, "gap_type": "direct", "least_direct_gap_eV": 4.72, "sizes_of_the_largest_moments_within_atomic_spheres_μB": {"Co": 2.65}}, "structure": {"cell": {"a": 5.661, "b": 4.698, "c": 5.655, "beta": 112.05}, "sites": [["Zn", "2a", 0, 0, 0], ["Co", "2d", 0.5, 0, 0.5], ["F", "4e", 0.1506, 0.197, 0.345], ["F", "4e", 0.3464, 0.6944, 0.6485]], "relaxed_in": "r²SCAN+U (U = 2.3 eV on Co)", "starting_structure": "a calculated one from the Alexandria database"}, "ground_state": {"method": "r²SCAN+U", "program": "dft", "energy_above_hull_meV_per_atom": 0, "band_gap_eV": 3.73, "magnetic_order": "antiferromagnetic"}, "run_times": {"this_property": ["HSE06 single point with band energies (24 atoms, 24 k-points, bands at 4 k-points, spin-polarised): 75 s on 16 vCPUs (AMD EPYC)."]}}